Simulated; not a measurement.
{"formula": "Hf3Zr2In3", "space_group": "Pmmm", "property": "relaxed structure and formation energy", "method": {"name": "r²SCAN", "program": "dft", "known_error": "On alloys and other crystals with few anions or none in our tests, it missed measured formation enthalpies by 0.05 eV per atom and volumes by 1.5% on average. Its competing phases and elements may have used any of our builds. Put on one zero, their energies agreed within 0.13 meV per atom in nine of ten, but about one magnetic run in fifty ended in another state."}, "notes": ["A learned potential took the relaxation's first steps, and DFT finished it. No distortion of lower symmetry was looked for, except any that an order of spins or orbitals brings, so the crystal may be unstable against one.", "The values with spin–orbit coupling rest on a further run, with no atom moved. All the others leave it out.", "The hull is built from a list of measured and predicted phases of these elements, in the same method. Most of those were relaxed by a learned potential and then loosely by DFT, which in a few left the potential's cell as it was.", "In our tests the cohesive energies of 22 transition metals missed by 0.4 eV per atom on average, and a compound carries its elements' errors in proportion.", "The states at the Fermi level are averaged over about 0.1 eV.", "A label such as Hf1 counts that element's sites, in the structure's order.", "The formation energy is relative to hcp Hf, ω-Zr (lower in r²SCAN than its usual form) and tetragonal In.", "Our list of phases has no other structure of this formula, so none was compared."], "structure": {"cell": {"a": 4.382, "b": 4.383, "c": 9.098}, "sites": [["Hf", "1a", 0, 0, 0], ["Hf", "2r", 0, 0.5, 0.2475], ["Zr", "2s", 0.5, 0, 0.2503], ["In", "1c", 0, 0, 0.5], ["In", "1f", 0.5, 0.5, 0], ["In", "1h", 0.5, 0.5, 0.5]], "relaxed_in": "r²SCAN", "before_relaxation": {"source": "a calculated one from the Alexandria database", "space_group": "Pmmm", "cell": {"a": 4.398, "b": 4.399, "c": 9.111}, "sites": [["Hf", "1a", 0, 0, 0], ["Hf", "2r", 0, 0.5, 0.2462], ["Zr", "2s", 0.5, 0, 0.2487], ["In", "1c", 0, 0, 0.5], ["In", "1f", 0.5, 0.5, 0], ["In", "1h", 0.5, 0.5, 0.5]]}}, "values": {"formation_energy_eV_per_atom": -0.282, "energy_above_hull_meV_per_atom": 28, "cohesive_energy_eV_per_atom": 4.99, "band_gap_eV": 0.0, "states_at_fermi_level_per_eV_per_atom": 0.81, "unenhanced_sommerfeld_coefficient_mJ_per_K2_per_mol_of_atoms": 1.92, "density_g_per_cm3": 10.1, "volume_Å3_per_atom": 21.84, "magnetic_order": "none", "formation_energy_with_spin_orbit_eV_per_atom": -0.285, "band_gap_with_spin_orbit_eV": 0.0, "states_at_fermi_level_with_spin_orbit_per_eV_per_atom": 0.83, "dimensions_of_bonding": 3, "is_polar": false, "nearest_neighbours_Å": {"Hf–In": 3.1, "Hf–Zr": 3.1, "In–In": 3.1}, "neighbours": {"Hf1": "4 In at 3.10 Å, 4 Hf at 3.14 Å and 4 Zr at 3.16 Å [cuboctahedron]", "Hf2": "4 Zr at 3.10 Å, 6 In (2 at 3.14 and 4 at 3.17 Å) and 2 Hf at 3.14 Å [cuboctahedron]", "Zr": "6 Hf (4 at 3.10 and 2 at 3.16 Å) and 6 In at 3.16 Å [cuboctahedron]", "In1": "4 In at 3.10 Å, 4 Zr at 3.16 Å and 4 Hf at 3.17 Å [cuboctahedron]", "In2": "8 Hf (4 at 3.10 and 4 at 3.14 Å) and 4 Zr at 3.16 Å [cuboctahedron]", "In3": "4 In at 3.10 Å, 4 Zr at 3.16 Å and 4 Hf at 3.17 Å [cuboctahedron]"}, "lowest_mixture_of_other_formulas": [{"formula": "Hf3In", "space_group": "I4/mmm", "share_of_atoms": 0.5, "formation_energy_eV_per_atom": -0.185, "structure_is_by_analogy": true}, {"formula": "ZrIn", "space_group": "P4/mmm", "share_of_atoms": 0.5, "formation_energy_eV_per_atom": -0.434, "structure_is_from": "the Materials Project"}], "energy_above_that_mixture_meV_per_atom": 28}, "notes_on_the_results": {"notes": ["No lower state came from starting with parallel or opposed spins. The first, coarse run had moments, which died in the relaxation."]}, "run_times": {"relaxation_and_ground_state": ["The learned potential PET-MAD, first guess at the structure, which DFT may not use (8 atoms): 12 s on 4 vCPUs (AMD EPYC).", "r²SCAN single point, 9 runs (8 atoms): from 9 s (180 k-points, light settings) to 30 s (512 k-points) on 4 vCPUs (AMD EPYC), summing to 2.6 min.", "r²SCAN single point, 4 runs (16 atoms, spin-polarised, light settings): from 16 s (90 k-points) to 18 s (108 k-points) on 16 vCPUs (AMD EPYC), summing to 69 s.", "r²SCAN relaxation, 2 runs (8 atoms, 216 k-points, spin-polarised, 4 steps): 14 to 16 s each on 16 vCPUs (AMD EPYC).", "r²SCAN single point with band energies (8 atoms, 294 k-points, bands at 246 k-points): 13 s on 16 vCPUs (AMD EPYC).", "r²SCAN single point with density of states (8 atoms, 120 k-points, 960-point k-mesh for the density of states): 11 s on 16 vCPUs (AMD EPYC).", "r²SCAN+SOC single point with density of states (8 atoms, 120 k-points, 960-point k-mesh for the density of states): 34 s on 16 vCPUs (AMD EPYC).", "Together these used 53 vCPU-minutes."]}}